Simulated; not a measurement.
{"formula": "CsCoMo2O8", "space_group": "C2/m", "property": "spin–orbit splittings at the band edges", "method": {"name": "r²SCAN with spin–orbit coupling", "program": "dft", "known_error": "In our tests on 11 semiconductors with no atom heavier than tellurium, r²SCAN's split-off energies were typically 5% under the measured ones (in Carrier and Wei, arXiv:cond-mat/0403409), while its gaps are usually too narrow, and its spin splittings have had only one test against measurement (Sakano et al., arXiv:1205.3005)."}, "notes": ["The bands, and so the gap, were made self-consistent with spin–orbit coupling, with no atom moved.", "The crystal has an inversion, which with time reversal keeps every level twofold, so no band's spins are split.", "Coordinates of k are in the reciprocal axes of the conventional cell.", "The remaining notes are on the crystal's structure and ground state.", "In a compound of low-spin Fe, Co or Ni without moments, the gap in r²SCAN+U can be too wide as well as too narrow."], "caution": "The crystal's structure or ground state is in some doubt; see the notes after the results.", "structure": {"cell": {"a": 8.869, "b": 5.585, "c": 8.518, "beta": 95.1}, "sites": [["Cs", "2a", 0, 0, 0], ["Co", "2c", 0, 0, 0.5], ["Mo", "4i", 0.3716, 0, 0.6781], ["O", "4i", 0.2111, 0, 0.5403], ["O", "4i", 0.3236, 0, 0.87], ["O", "8j", 0.0145, 0.2389, 0.344]], "relaxed_in": "r²SCAN+U (U = 2.3 eV on Co and 2.7 eV on Mo)", "starting_structure": "a calculated one from the Open Quantum Materials Database"}, "values": {"r²SCAN_gap_without_the_coupling_eV": 1.83, "r²SCAN_gap_with_the_coupling_eV": 1.83, "valence_top_at": "zone-boundary point k = (0.5, 0.5, −0.5)", "conduction_bottom_at": "near k = (0.54, 0, 0.08)", "valence_spin_splitting_meV": 0, "valence_spin_splitting_coefficient_α_eV_Å": 0, "conduction_spin_splitting_meV": 0, "conduction_spin_splitting_coefficient_α_eV_Å": 0}, "ground_state": {"method": "r²SCAN+U", "program": "dft", "energy_above_hull_meV_per_atom": 28, "magnetic_order": "none"}, "notes_on_the_results": {"notes": ["Without the coupling, neither edge is a threefold level that lies clear of the other bands, so no split-off energy is given.", "The remaining notes are on the crystal's structure and ground state.", "In its magnetic order, a distortion shifts atoms by up to 0.03 Å, which is averaged out in the structure that is given."]}, "run_times": {"this_property": ["r²SCAN single point, 2 runs (12 atoms): 9 s (48 k-points) and 23 s (196 k-points) on 4 vCPUs (Intel Xeon).", "r²SCAN single point with band energies (12 atoms, 48 k-points, bands at 80 k-points): 7 s on 16 vCPUs (Intel Xeon).", "r²SCAN single point with band energies, 2 runs (12 atoms, 48 k-points): 8 s (bands at 11 k-points) and 14 s (bands at 29 k-points) on 4 vCPUs (Intel Xeon).", "r²SCAN+SOC single point with band energies (12 atoms, 48 k-points, with a search for the band edges over many further k-points): 10 s on 16 vCPUs (Intel Xeon).", "Together these used 8.1 vCPU-minutes."]}}